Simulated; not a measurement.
{"formula": "CdIn4As4Se", "space_group": "R3m", "property": "point defect", "of": {"defect": "As vacancy", "site": ["As", "3a", 0, 0, 0.049]}, "method": {"name": "DD-RSH-CAM supercell at one k-point, with the atoms held where r²SCAN+rVV10 left them after a search in PBEsol, and corrected for its size", "program": "VASP 6.6.1, with our DFT code for the band gap and the permittivities, our DFT code for the step to the valence-band top, and pydefect 0.10.1 for the correction", "known_error": "Seven anion vacancies' levels were 0.2 eV from measured ones on average. Any check of this hybrid's levels against measurement, here or in the notes, used r²SCAN's step from the supercell's highest filled level to the valence-band top. None was repeated with the hybrid's own step, which is used here. That step is calculated in our DFT code, and is taken to be the same in VASP."}, "notes": ["Those differ slightly, which adds to the error of any difference between the runs, and can by itself fail a check.", "A shallow level's depth isn't the hybrid's own, since the model takes its mass and permittivity from the study in r²SCAN."], "caution": "Some of these results are doubtful; see the notes after them.", "structure": {"cell": {"a": 4.299, "c": 52.852}, "sites": [["Cd", "3a", 0, 0, 0], ["In", "3a", 0, 0, 0.1983], ["In", "3a", 0, 0, 0.3986], ["In", "3a", 0, 0, 0.5978], ["In", "3a", 0, 0, 0.7984], ["As", "3a", 0, 0, 0.049], ["As", "3a", 0, 0, 0.2484], ["As", "3a", 0, 0, 0.4488], ["As", "3a", 0, 0, 0.8486], ["Se", "3a", 0, 0, 0.6474]], "relaxed_in": "r²SCAN+rVV10", "starting_structure": "a calculated one, made by putting other elements into a structure from the Materials Project or the Crystallography Open Database and relaxing it with the learned potential PET-OMat"}, "values": {"host_band_gap_eV": 0.53, "stable_charges": [3, 1, 0], "further_charges_may_be_stable": true, "transition_levels": [{"charges": "+3/+1", "above_valence_band_eV": 0.22, "below_conduction_band_eV": 0.31}, {"charges": "+1/0", "above_valence_band_eV": 0.53, "below_conduction_band_eV": 0.0, "kind": "shallow donor"}]}, "ground_state": {"method": "r²SCAN+rVV10", "program": "our DFT code", "energy_above_hull_meV_per_atom": 8, "magnetic_order": "none"}, "notes_on_the_results": {"notes": ["Charges from +3 to −1 were calculated, in a supercell of 70 atoms whose images lie 11.4 Å apart. There, at one mean-value k-point, away from Γ, VASP relaxed 16 defect structures with PBEsol, and then, with r²SCAN+rVV10, the best at each charge that the defect held. A relaxation stops, often at its first step in the second functional, once it is predicted to gain under 4 meV more in the first or 8 meV in the second, and that gain is counted. One that runs out of steps may have up to 50 meV left. The size correction (after Kumagai and Oba) uses a static permittivity of 12.9 to 13.0 by axis, from our DFT code's perturbation theory with r²SCAN. That functional gives this crystal a direct gap of only 0.16 eV, so the permittivity is a rough one, from a coarse k-mesh that avoids the points of high symmetry. Of three sites it is on the one that is lowest at a charge of +3, by 0.35 and 0.48 eV in PBEsol. Its other charges were started only there, and on another site its levels may differ. Of the four sites that As has, only three were calculated.", "VASP then ran DD-RSH-CAM on six of the defect's structures and on the perfect cell, with the atoms held. Those are the states that were stable in r²SCAN or might become so, and the hybrid hasn't tested any other charge. The valence-band top is the perfect cell's highest level, moved by DD-RSH-CAM's own step from its k-point to the true top, and the gap of 0.5 eV is DD-RSH-CAM's by our DFT code. The step from the perfect cell's highest filled level to the valence-band top is 0.23 eV, by two DD-RSH-CAM runs in our DFT code on r²SCAN+rVV10's structures: the perfect supercell at its one k-point, and the crystal's own cell on a k-mesh. Having only one k-point shifts that level, usually downwards through the exact exchange, and counting the step from it cancels that error. DD-RSH-CAM's share of exact exchange falls from 100% at short range to 8% at long range, which is the inverse of the crystal's electronic permittivity, and is half way between at 0.4 Å.", "As the Fermi level rises through the gap, the defect's charge goes from +3 to +1, then 0. (+3/+1) lies 0.22 eV above the valence-band top and 0.31 eV below the conduction-band bottom. It takes more than one electron at once (negative U), and there the charge +2 lies 0.24 eV higher. (+1/0) is shallow: no deeper state of its electron was found, and a hydrogen-like model with a calculated band mass of 0.054 free-electron masses binds it by under 0.01 eV. No negative state was found to be stable in the gap (though the crossing (+1/−1) lies only 0.32 eV inside the conduction band).", "Counting from the valence-band top, the study from r²SCAN+rVV10's energies, in HSE06's gap of 0.4 eV, has (+3/+1) at 0.01 eV; (+1/0) shallow, under 0.01 eV from the conduction-band bottom by a hydrogen-like model. That puts (+3/+1) 0.42 eV below HSE06's conduction-band bottom.", "At a charge of +3, its nearest Cd (at first 2.59 Å away) moves about 0.8 Å outwards, and its 3 nearest In (at first 2.63 Å away) move about 0.6 Å outwards. At a charge of +1, its nearest Cd (at first 2.59 Å away) moves about 0.65 Å inwards, and its 3 nearest In (at first 2.63 Å away) move by up to 0.5 Å outwards and 0.5 Å inwards.", "That near the valence-band top, and at so high a charge, (+3/+1) may not lie in the gap at all, given the error of the correction for the cell's size.", "With so narrow a gap in r²SCAN the bands are far from parabolic, so the band mass is rough, and so is a shallow level's depth.", "The study in r²SCAN has these doubts, which the hybrid hasn't tested. With the Fermi level at the valence-band top, Se on As's site and a distant vacancy of Se together cost 0.6 eV less, so there this vacancy may turn into such a pair.", "The remaining notes are on the crystal's structure and ground state.", "In r²SCAN+rVV10, a gap as narrow as this crystal's is often half the real one, or less."]}, "run_times": {"this_property": ["Our DFT code, r²SCAN DFPT permittivity and Born charges with their ground state (10 atoms, 169 k-points, 800-point k-mesh for the density and further k-points of its own for the field's response): 3.1 min on 16 vCPUs (AMD EPYC).", "Our DFT code, RPA@r²SCAN dielectric matrix at one q-point with its ground state (10 atoms, 4 k-points, 1,176 empty bands, 150 eV screening cutoff): 16 s on 16 vCPUs (AMD EPYC).", "Our DFT code, DD-RSH-CAM single point (10 atoms, 64 k-points): 58 s on 16 vCPUs (AMD EPYC).", "Our DFT code, DD-RSH-CAM's screened stand-in single point with band energies (10 atoms, 64 k-points, bands at 3 k-points): 85 s on 16 vCPUs (AMD EPYC).", "Our DFT code, r²SCAN single point, 2 runs (10 atoms): 9 s (49 k-points) and 22 s (169 k-points) on 4 vCPUs (AMD EPYC).", "Our DFT code, r²SCAN single point with band energies, 3 runs (10 atoms, 100 k-points): from 14 s (bands at 8 k-points) to 24 s (bands at 55 k-points) on 4 vCPUs (AMD EPYC), summing to 55 s.", "Our DFT code, HSE06 single point (10 atoms, 64 k-points): 96 s on 16 vCPUs (Intel Xeon).", "Our DFT code, HSE06 single point with band energies (10 atoms, 64 k-points, bands at 3 k-points): 1.9 min on 16 vCPUs (Intel Xeon 6975P-C).", "Our DFT code, r²SCAN single point with band energies (10 atoms, 100 k-points, bands at 4 k-points): 31 s on 4 vCPUs (Intel Xeon Platinum 8124M).", "Our DFT code, r²SCAN DFPT permittivity and Born charges with their ground state (10 atoms, 25 k-points): 6.9 min on 4 vCPUs (AMD EPYC).", "Our DFT code, r²SCAN DFPT Γ-point phonons with their ground state (10 atoms, 25 k-points): 43 min on 4 vCPUs (Intel Xeon Platinum 8488C).", "pydefect, finite-size charge corrections, 26 runs: 2 to 4 s each on 4 vCPUs, summing to 63 s.", "Our DFT code, DD-RSH-CAM single point of the perfect supercell for the step to the valence-band top (70 atoms, 1 k-point): 31 s on 16 vCPUs (Intel Xeon).", "Our DFT code, DD-RSH-CAM single point with band edges for the step to the valence-band top (10 atoms, 98 k-points): 26 s on 16 vCPUs (Intel Xeon).", "Its runs, timed or not, include those on the perfect crystal, and the semilocal search for the defect's structures."]}}